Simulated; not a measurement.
{"material": "Cr(110) on MoN(10−11) (δ-MoN structure)", "family": "metal films on ceramics with which they would react", "design": {"metal": "Cr(110)", "substrate": "MoN(10-11)"}, "interface": "Cr(110) on MoN(10−11) (δ-MoN structure)", "metal_structure": "bcc", "model": "A clean film on a clean face, at 0 K. It is strained to a common cell with at least six of its atoms to a layer, and never to a smaller one or a multiple of that, even where the two lattices match, so it usually meets the face at many different sites. The work of adhesion is the work to part them, or twice the metal's surface energy if that is less. The contact angle follows from it by the Young–Dupré equation.", "method": "r²SCAN+rVV10 with PAW at 450 eV, in our DFT code. The learned potential PET-MAD searched for the face's reconstruction and the film's placing, and DFT relaxed the lowest that it found, with the ceramic's lower half held and the film's outer layers rigid. There is no dipole correction. The metal's surface energy is for the film's own strain, by r²SCAN+rVV10 in our DFT code, with its own PAW datasets and a smooth cutoff centred on 480 eV. The crystal was strained in the plane as the film is, and its planes' spacing was relaxed. A slab of eight such planes, with one cell in the plane and so no room to reconstruct, was relaxed, and counted from that crystal. With no strain that method gives 3.13 J/m², against 3.13 at 450 eV in our DFT code. Each material's crystal, the ceramic's surface energy and an insulator's band edges were calculated once beforehand, and aren't among this design's timed runs. The crystals and edges are from our DFT code, and a surface energy whose method isn't given above is from our DFT code.", "check_against_measurements": {"summary": "This method failed its check. On 45 pairs that would react, changes in the work of adhesion were 1.3 J/m² from those of liquid drops, mostly read at second hand, where 0.45 was allowed and predicting none gives 0.94. Under half of the large changes had the right sign. The drops' works were divided by 0.78, for temperature. A real drop lies on the products of its reaction, while this film lies on the unreacted crystal. The angle was not scored, and the height and any barrier are unchecked.", "properties": {}}, "warnings": ["This method makes chromium far too magnetic, with 2.4 to 2.8 μB inside test films and a lattice constant of 2.945 Å in our DFT code, and 2.7 μB and 2.950 Å for the crystal in VASP, against a measured 0.62 μB and 2.884 Å (as quoted by Harris-Lee et al. 2021, arXiv:2103.02532). Held nonmagnetic, in cells of other strains, its surface energy was a quarter higher, and its work to part about 0.1 J/m² higher on three oxides and 1.0 higher on one nitride. So its values needn't be real chromium's.", "The pair was screened for reactions by a potential with no spin, which can miss this metal's."], "caution": "Some of these results are doubtful; see the notes after them.", "work_of_adhesion_J_per_m2": 3.66, "work_to_part_J_per_m2": 3.66, "work_to_part_before_sides_relax_J_per_m2": 4.19, "work_to_part_by_PET_MAD_J_per_m2": 4.04, "given_back_as_sides_relax_J_per_m2": {"film": 0.31, "ceramic": 0.22}, "contact_angle_degrees": 70, "metal_surface_energy_J_per_m2": 2.71, "ceramic_surface_energy_mean_of_both_faces_J_per_m2": 2.66, "first_layer_above_highest_ceramic_atom_angstrom": 1.67, "first_layer_to_nearest_ceramic_atom": {"Cr–N": {"least_angstrom": 1.9, "mean_angstrom": 2.36, "film_atoms": 20, "film_atoms_near_the_least": 10, "near_means_within_angstrom": 0.35}, "Cr–Mo": {"least_angstrom": 2.53, "mean_angstrom": 2.68, "film_atoms": 20, "film_atoms_near_the_least": 20, "near_means_within_angstrom": 0.35}}, "in_the_top_angstrom_of_a_cell_of_the_bare_face": "4 N and 4 Mo", "area_angstrom2": 128.8, "film_principal_strains": [0.0806, -0.0283], "angle_as_laid_between_film_shortest_in_plane_bond_and_face_shortest_repeat_degrees": 57.5, "k_mesh": [5, 1, 1], "crystals": ["MoN is indexed in P63mc, with a = 5.723 Å, c = 5.630 Å, as DFT relaxed it. It started from the Crystallography Open Database's entry 1532798, which PET-MAD relaxed first."], "structure_relaxed_by_PET_MAD": {"cell_angstrom": [[-2.04, 5.347, 0.0], [-22.045, -5.347, 0.0], [0.0, 0.0, 28.551]], "elements": ["N", "N", "N", "N", "N", "N", "Mo", "Mo", "Mo", "Mo", "Mo", "Mo", "Mo", "Mo", "Mo", "Mo", "Mo", "Mo", "N", "N", "N", "N", "N", "N", "N", "N", "N", "N", "N", "N", "Mo", "Mo", "Mo", "Mo", "Mo", "Mo", "Mo", "Mo", "Mo", "Mo", "Mo", "Mo", "N", "N", "N", "N", "N", "N", "N", "N", "N", "N", "N", "N", "Mo", "Mo", "Mo", "Mo", "Mo", "Mo", "Mo", "Mo", "Mo", "Mo", "Mo", "Mo", "N", "N", "N", "N", "N", "N", "N", "N", "N", "N", "N", "N", "Mo", "Mo", "Mo", "Mo", "Mo", "Mo", "Mo", "Mo", "Mo", "Mo", "Mo", "Mo", "N", "N", "N", "N", "N", "N", "N", "N", "N", "N", "N", "N", "Mo", "Mo", "Mo", "Mo", "Mo", "Mo", "Mo", "Mo", "Mo", "Mo", "Mo", "Mo", "N", "N", "N", "N", "N", "N", "N", "N", "N", "N", "N", "N", "Mo", "Mo", "Mo", "Mo", "Mo", "Mo", "Mo", "Mo", "Mo", "Mo", "Mo", "Mo", "N", "N", "N", "N", "N", "N", "Cr", "Cr", "Cr", "Cr", "Cr", "Cr", "Cr", "Cr", "Cr", "Cr", "Cr", "Cr", "Cr", "Cr", "Cr", "Cr", "Cr", "Cr", "Cr", "Cr", "Cr", "Cr", "Cr", "Cr", "Cr", "Cr", "Cr", "Cr", "Cr", "Cr", "Cr", "Cr", "Cr", "Cr", "Cr", "Cr", "Cr", "Cr", "Cr", "Cr", "Cr", "Cr", "Cr", "Cr", "Cr", "Cr", "Cr", "Cr", "Cr", "Cr", "Cr", "Cr", "Cr", "Cr", "Cr", "Cr", "Cr", "Cr", "Cr", "Cr", "Cr", "Cr", "Cr", "Cr", "Cr", "Cr", "Cr", "Cr", "Cr", "Cr", "Cr", "Cr", "Cr", "Cr", "Cr", "Cr", "Cr", "Cr", "Cr", "Cr"], "positions_angstrom": [[-5.031, 4.206, 5.5], [-11.019, -1.142, 5.5], [-19.047, -1.142, 5.5], [-4.025, 1.526, 5.52], [-12.053, 1.526, 5.52], [-18.041, -3.822, 5.52], [-1.941, 2.321, 5.948], [-9.969, 2.321, 5.948], [-15.957, -3.026, 5.948], [-4.831, -0.323, 5.96], [-12.859, -0.323, 5.96], [-20.888, -0.323, 5.96], [-5.856, 2.369, 5.959], [-13.884, 2.369, 5.959], [-19.873, -2.978, 5.959], [-2.977, 4.99, 5.964], [-8.965, -0.358, 5.964], [-16.994, -0.358, 5.964], [-6.966, 0.403, 6.04], [-14.994, 0.403, 6.04], [-20.982, -4.945, 6.04], [-7.997, 3.076, 6.036], [-13.986, -2.271, 6.036], [-22.014, -2.271, 6.036], [-1.997, 0.79, 7.403], [-10.025, 0.79, 7.403], [-18.054, 0.79, 7.403], [-3.0, 3.429, 7.4], [-8.989, -1.918, 7.4], [-17.017, -1.918, 7.4], [-5.073, 4.184, 7.582], [-11.061, -1.164, 7.582], [-19.089, -1.164, 7.582], [-7.022, -1.127, 7.509], [-15.05, -1.127, 7.509], [-23.078, -1.127, 7.509], [-8.029, 1.51, 7.502], [-16.058, 1.51, 7.502], [-22.046, -3.837, 7.502], [-4.049, 1.525, 7.6], [-12.077, 1.525, 7.6], [-18.065, -3.823, 7.6], [-6.006, 2.297, 8.037], [-14.035, 2.297, 8.037], [-20.023, -3.05, 8.037], [-4.983, -0.368, 8.037], [-13.012, -0.368, 8.037], [-21.04, -0.368, 8.037], [-8.805, 2.761, 9.15], [-14.794, -2.587, 9.15], [-22.822, -2.587, 9.15], [-7.881, 0.061, 9.165], [-15.91, 0.061, 9.165], [-21.898, -5.287, 9.165], [-5.819, 0.828, 9.644], [-13.848, 0.828, 9.644], [-19.836, -4.519, 9.644], [-2.784, 3.406, 9.602], [-8.772, -1.941, 9.602], [-16.8, -1.941, 9.602], [-1.848, 0.952, 9.602], [-9.876, 0.952, 9.602], [-17.904, 0.952, 9.602], [-6.798, 3.532, 9.653], [-12.786, -1.815, 9.653], [-20.815, -1.815, 9.653], [-4.776, 4.304, 9.768], [-10.764, -1.044, 9.768], [-18.793, -1.044, 9.768], [-3.882, 1.582, 9.885], [-11.91, 1.582, 9.885], [-17.898, -3.766, 9.885], [-5.917, -0.728, 11.192], [-13.949, -0.721, 11.137], [-21.962, -0.736, 11.17], [-6.896, 1.966, 11.175], [-14.934, 1.979, 11.119], [-20.909, -3.394, 11.164], [-8.932, 2.661, 11.328], [-14.949, -2.664, 11.317], [-22.945, -2.697, 11.303], [-4.937, 2.783, 11.32], [-10.923, -2.556, 11.312], [-18.947, -2.56, 11.309], [-3.881, -0.026, 11.316], [-11.908, -0.021, 11.308], [-19.936, -0.016, 11.312], [-7.963, 0.096, 11.311], [-16.012, 0.112, 11.306], [-21.97, -5.29, 11.285], [-1.895, 0.774, 11.773], [-9.943, 0.798, 11.797], [-17.991, 0.833, 11.791], [-2.869, 3.465, 11.736], [-8.866, -1.853, 11.752], [-16.921, -1.823, 11.754], [-4.691, 1.274, 12.888], [-12.74, 1.28, 12.872], [-18.718, -4.07, 12.886], [-5.774, 3.917, 12.96], [-11.788, -1.428, 12.949], [-19.798, -1.435, 12.951], [-3.706, 4.588, 13.38], [-9.73, -0.728, 13.399], [-17.796, -0.66, 13.414], [-6.702, 1.986, 13.392], [-14.761, 1.955, 13.293], [-20.7, -3.398, 13.352], [-5.73, -0.55, 13.395], [-13.804, -0.565, 13.298], [-21.761, -0.598, 13.355], [-2.707, 2.03, 13.376], [-10.77, 2.082, 13.396], [-16.784, -3.237, 13.423], [-8.72, 2.787, 13.573], [-14.758, -2.505, 13.518], [-22.713, -2.582, 13.498], [-7.751, 0.092, 13.587], [-15.836, 0.149, 13.543], [-21.741, -5.28, 13.508], [-3.715, 3.117, 14.943], [-9.84, -2.24, 14.928], [-17.848, -2.137, 14.969], [-2.666, 0.449, 14.871], [-10.801, 0.455, 14.863], [-18.846, 0.545, 14.921], [-4.794, 1.33, 15.088], [-12.846, 1.166, 15.037], [-18.825, -4.205, 15.101], [-0.753, 1.205, 14.979], [-8.855, 1.22, 15.084], [-16.894, 1.304, 15.065], [-1.762, 3.859, 14.998], [-7.824, -1.466, 15.103], [-15.872, -1.383, 15.08], [-5.86, 4.076, 15.104], [-11.912, -1.363, 15.086], [-19.864, -1.524, 15.116], [-5.757, -0.564, 15.581], [-13.854, -0.642, 15.359], [-21.873, -0.689, 15.547], [-6.713, 2.122, 15.563], [-14.798, 2.054, 15.327], [-20.844, -3.365, 15.542], [-26.198, 0.06, 17.012], [-27.194, 2.738, 17.023], [-31.163, 1.092, 17.173], [-34.981, 0.131, 16.909], [-39.495, -2.386, 17.303], [-43.895, -3.449, 17.246], [-30.142, -1.583, 17.2], [-33.971, -2.565, 16.923], [-40.522, 0.294, 17.294], [-44.92, -0.771, 17.251], [-23.299, -0.43, 17.169], [-24.312, 2.237, 17.146], [-28.598, 0.295, 17.274], [-32.721, -0.757, 17.329], [-37.087, -2.998, 17.105], [-41.009, -4.456, 17.018], [-29.613, 2.971, 17.249], [-33.719, 1.928, 17.323], [-38.106, -0.329, 17.153], [-42.037, -1.773, 17.021], [-23.896, 0.871, 19.037], [-24.919, 3.544, 19.038], [-29.046, 1.807, 19.118], [-33.279, 0.373, 19.17], [-37.444, -1.392, 19.071], [-41.68, -2.967, 19.036], [-28.024, -0.868, 19.121], [-32.259, -2.301, 19.172], [-38.458, 1.287, 19.056], [-42.701, -0.291, 19.036], [-27.5, 4.009, 18.982], [-26.476, 1.333, 18.985], [-30.628, -0.291, 19.118], [-34.885, -1.765, 18.991], [-39.052, -3.559, 19.135], [-43.308, -4.961, 19.109], [-31.64, 2.381, 19.117], [-35.898, 0.91, 18.998], [-40.078, -0.885, 19.136], [-44.328, -2.288, 19.106], [-25.949, 0.012, 20.968], [-26.97, 2.686, 20.968], [-31.174, 1.082, 20.968], [-35.379, -0.522, 20.968], [-39.584, -2.127, 20.968], [-43.789, -3.731, 20.968], [-30.154, -1.592, 20.968], [-34.359, -3.196, 20.968], [-40.604, 0.547, 20.968], [-44.809, -1.057, 20.968], [-23.337, -0.522, 20.968], [-24.357, 2.151, 20.968], [-28.562, 0.547, 20.968], [-32.767, -1.057, 20.968], [-36.972, -2.661, 20.968], [-41.177, -4.266, 20.968], [-29.582, 3.221, 20.968], [-33.787, 1.617, 20.968], [-37.992, 0.012, 20.968], [-42.197, -1.592, 20.968], [-23.847, 0.814, 23.051], [-24.867, 3.488, 23.051], [-29.072, 1.884, 23.051], [-33.277, 0.28, 23.051], [-37.482, -1.324, 23.051], [-41.687, -2.929, 23.051], [-28.052, -0.79, 23.051], [-32.257, -2.394, 23.051], [-38.502, 1.349, 23.051], [-42.707, -0.255, 23.051], [-27.48, 4.023, 23.051], [-26.459, 1.349, 23.051], [-30.664, -0.255, 23.051], [-34.869, -1.859, 23.051], [-39.074, -3.464, 23.051], [-43.279, -5.068, 23.051], [-31.684, 2.419, 23.051], [-35.889, 0.814, 23.051], [-40.094, -0.79, 23.051], [-44.299, -2.394, 23.051]]}, "structure_relaxed_by_DFT": {"cell_angstrom": [[-2.04, 5.347, 0.0], [-22.045, -5.347, 0.0], [0.0, 0.0, 28.551]], "elements": ["N", "N", "N", "N", "N", "N", "Mo", "Mo", "Mo", "Mo", "Mo", "Mo", "Mo", "Mo", "Mo", "Mo", "Mo", "Mo", "N", "N", "N", "N", "N", "N", "N", "N", "N", "N", "N", "N", "Mo", "Mo", "Mo", "Mo", "Mo", "Mo", "Mo", "Mo", "Mo", "Mo", "Mo", "Mo", "N", "N", "N", "N", "N", "N", "N", "N", "N", "N", "N", "N", "Mo", "Mo", "Mo", "Mo", "Mo", "Mo", "Mo", "Mo", "Mo", "Mo", "Mo", "Mo", "N", "N", "N", "N", "N", "N", "N", "N", "N", "N", "N", "N", "Mo", "Mo", "Mo", "Mo", "Mo", "Mo", "Mo", "Mo", "Mo", "Mo", "Mo", "Mo", "N", "N", "N", "N", "N", "N", "N", "N", "N", "N", "N", "N", "Mo", "Mo", "Mo", "Mo", "Mo", "Mo", "Mo", "Mo", "Mo", "Mo", "Mo", "Mo", "N", "N", "N", "N", "N", "N", "N", "N", "N", "N", "N", "N", "Mo", "Mo", "Mo", "Mo", "Mo", "Mo", "Mo", "Mo", "Mo", "Mo", "Mo", "Mo", "N", "N", "N", "N", "N", "N", "Cr", "Cr", "Cr", "Cr", "Cr", "Cr", "Cr", "Cr", "Cr", "Cr", "Cr", "Cr", "Cr", "Cr", "Cr", "Cr", "Cr", "Cr", "Cr", "Cr", "Cr", "Cr", "Cr", "Cr", "Cr", "Cr", "Cr", "Cr", "Cr", "Cr", "Cr", "Cr", "Cr", "Cr", "Cr", "Cr", "Cr", "Cr", "Cr", "Cr", "Cr", "Cr", "Cr", "Cr", "Cr", "Cr", "Cr", "Cr", "Cr", "Cr", "Cr", "Cr", "Cr", "Cr", "Cr", "Cr", "Cr", "Cr", "Cr", "Cr", "Cr", "Cr", "Cr", "Cr", "Cr", "Cr", "Cr", "Cr", "Cr", "Cr", "Cr", "Cr", "Cr", "Cr", "Cr", "Cr", "Cr", "Cr", "Cr", "Cr"], "positions_angstrom": [[-5.031, 4.206, 5.5], [-11.019, -1.142, 5.5], [-19.047, -1.142, 5.5], [-4.025, 1.526, 5.52], [-12.053, 1.526, 5.52], [-18.041, -3.822, 5.52], [-1.941, 2.321, 5.948], [-9.969, 2.321, 5.948], [-15.957, -3.026, 5.948], [-4.831, -0.323, 5.96], [-12.859, -0.323, 5.96], [-20.888, -0.323, 5.96], [-5.856, 2.369, 5.959], [-13.884, 2.369, 5.959], [-19.873, -2.978, 5.959], [-2.977, 4.99, 5.964], [-8.965, -0.358, 5.964], [-16.994, -0.358, 5.964], [-6.966, 0.403, 6.04], [-14.994, 0.403, 6.04], [-20.982, -4.945, 6.04], [-7.997, 3.076, 6.036], [-13.986, -2.271, 6.036], [-22.014, -2.271, 6.036], [-1.997, 0.79, 7.403], [-10.025, 0.79, 7.403], [-18.054, 0.79, 7.403], [-3.0, 3.429, 7.4], [-8.989, -1.918, 7.4], [-17.017, -1.918, 7.4], [-5.073, 4.184, 7.582], [-11.061, -1.164, 7.582], [-19.089, -1.164, 7.582], [-7.022, -1.127, 7.509], [-15.05, -1.127, 7.509], [-23.078, -1.127, 7.509], [-8.029, 1.51, 7.502], [-16.058, 1.51, 7.502], [-22.046, -3.837, 7.502], [-4.049, 1.525, 7.6], [-12.077, 1.525, 7.6], [-18.065, -3.823, 7.6], [-6.006, 2.297, 8.037], [-14.035, 2.297, 8.037], [-20.023, -3.05, 8.037], [-4.983, -0.368, 8.037], [-13.012, -0.368, 8.037], [-21.04, -0.368, 8.037], [-8.805, 2.761, 9.15], [-14.794, -2.587, 9.15], [-22.822, -2.587, 9.15], [-7.881, 0.061, 9.165], [-15.91, 0.061, 9.165], [-21.898, -5.287, 9.165], [-5.819, 0.828, 9.644], [-13.848, 0.828, 9.644], [-19.836, -4.519, 9.644], [-2.784, 3.406, 9.602], [-8.772, -1.941, 9.602], [-16.8, -1.941, 9.602], [-1.848, 0.952, 9.602], [-9.876, 0.952, 9.602], [-17.904, 0.952, 9.602], [-6.798, 3.532, 9.653], [-12.786, -1.815, 9.653], [-20.815, -1.815, 9.653], [-4.776, 4.304, 9.768], [-10.764, -1.044, 9.768], [-18.793, -1.044, 9.768], [-3.882, 1.582, 9.885], [-11.91, 1.582, 9.885], [-17.898, -3.766, 9.885], [-5.913, -0.74, 11.164], [-13.947, -0.729, 11.108], [-21.964, -0.74, 11.146], [-6.883, 1.969, 11.167], [-14.922, 1.981, 11.117], [-20.896, -3.382, 11.155], [-8.905, 2.639, 11.33], [-14.914, -2.692, 11.32], [-22.918, -2.714, 11.308], [-4.935, 2.795, 11.331], [-10.918, -2.554, 11.311], [-18.945, -2.552, 11.32], [-3.876, -0.026, 11.319], [-11.901, -0.025, 11.301], [-19.93, -0.015, 11.313], [-7.948, 0.107, 11.317], [-15.996, 0.116, 11.309], [-21.962, -5.268, 11.287], [-1.89, 0.782, 11.758], [-9.925, 0.79, 11.789], [-17.976, 0.828, 11.789], [-2.848, 3.469, 11.73], [-8.841, -1.864, 11.75], [-16.894, -1.83, 11.754], [-4.706, 1.25, 12.868], [-12.748, 1.268, 12.832], [-18.73, -4.064, 12.875], [-5.788, 3.892, 12.93], [-11.787, -1.437, 12.898], [-19.805, -1.425, 12.927], [-3.709, 4.62, 13.344], [-9.708, -0.749, 13.388], [-17.758, -0.677, 13.402], [-6.715, 1.972, 13.38], [-14.748, 1.948, 13.294], [-20.711, -3.378, 13.348], [-5.726, -0.571, 13.383], [-13.795, -0.594, 13.275], [-21.763, -0.593, 13.342], [-2.708, 2.038, 13.355], [-10.759, 2.057, 13.393], [-16.755, -3.24, 13.428], [-8.732, 2.767, 13.593], [-14.743, -2.518, 13.526], [-22.721, -2.574, 13.498], [-7.755, 0.077, 13.595], [-15.821, 0.141, 13.524], [-21.747, -5.261, 13.493], [-3.713, 3.122, 14.919], [-9.816, -2.268, 14.921], [-17.837, -2.146, 14.962], [-2.671, 0.444, 14.866], [-10.788, 0.416, 14.88], [-18.824, 0.536, 14.925], [-4.807, 1.315, 15.017], [-12.865, 1.144, 14.948], [-18.839, -4.2, 15.02], [-0.781, 1.21, 14.966], [-8.88, 1.199, 15.075], [-16.876, 1.298, 15.062], [-1.781, 3.863, 14.964], [-7.828, -1.49, 15.083], [-15.829, -1.387, 15.069], [-5.857, 4.032, 15.022], [-11.91, -1.439, 14.96], [-19.882, -1.505, 15.02], [-5.683, -0.567, 15.567], [-13.803, -0.644, 15.36], [-21.83, -0.673, 15.551], [-6.641, 2.111, 15.568], [-14.746, 2.031, 15.361], [-20.786, -3.352, 15.549], [-26.079, -0.058, 17.106], [-27.086, 2.626, 17.1], [-31.199, 1.158, 17.259], [-35.066, 0.02, 16.956], [-39.494, -2.403, 17.419], [-43.859, -3.523, 17.352], [-30.174, -1.514, 17.276], [-34.053, -2.659, 16.966], [-40.514, 0.276, 17.414], [-44.885, -0.846, 17.354], [-23.329, -0.431, 17.228], [-24.346, 2.234, 17.224], [-28.59, 0.367, 17.398], [-32.708, -0.723, 17.449], [-37.034, -2.908, 17.202], [-41.016, -4.425, 17.05], [-29.606, 3.039, 17.391], [-33.722, 1.952, 17.444], [-38.048, -0.224, 17.215], [-42.031, -1.744, 17.045], [-23.884, 0.856, 19.308], [-24.907, 3.528, 19.306], [-29.058, 1.841, 19.374], [-33.279, 0.395, 19.415], [-37.446, -1.355, 19.33], [-41.688, -2.968, 19.306], [-28.039, -0.834, 19.374], [-32.26, -2.28, 19.417], [-38.464, 1.321, 19.328], [-42.708, -0.293, 19.306], [-27.486, 4.023, 19.272], [-26.464, 1.349, 19.272], [-30.648, -0.228, 19.397], [-34.885, -1.763, 19.245], [-39.035, -3.558, 19.401], [-43.3, -5.0, 19.354], [-31.669, 2.445, 19.396], [-35.903, 0.908, 19.244], [-40.056, -0.884, 19.399], [-44.32, -2.326, 19.353], [-25.949, 0.025, 21.412], [-26.969, 2.698, 21.412], [-31.174, 1.094, 21.412], [-35.379, -0.51, 21.412], [-39.584, -2.114, 21.412], [-43.789, -3.718, 21.412], [-30.154, -1.58, 21.412], [-34.359, -3.184, 21.412], [-40.604, 0.56, 21.412], [-44.809, -1.045, 21.412], [-23.336, -0.51, 21.412], [-24.357, 2.164, 21.412], [-28.562, 0.56, 21.412], [-32.766, -1.045, 21.412], [-36.971, -2.649, 21.412], [-41.176, -4.253, 21.412], [-29.582, 3.233, 21.412], [-33.786, 1.629, 21.412], [-37.991, 0.025, 21.412], [-42.196, -1.58, 21.412], [-23.847, 0.827, 23.494], [-24.867, 3.501, 23.494], [-29.072, 1.896, 23.494], [-33.276, 0.292, 23.494], [-37.481, -1.312, 23.494], [-41.686, -2.916, 23.494], [-28.052, -0.777, 23.494], [-32.256, -2.382, 23.494], [-38.501, 1.362, 23.494], [-42.706, -0.243, 23.494], [-27.479, 4.035, 23.494], [-26.459, 1.362, 23.494], [-30.664, -0.243, 23.494], [-34.869, -1.847, 23.494], [-39.074, -3.451, 23.494], [-43.279, -5.055, 23.494], [-31.684, 2.431, 23.494], [-35.889, 0.827, 23.494], [-40.094, -0.777, 23.494], [-44.299, -2.382, 23.494]]}, "notes_on_the_results": {"warnings": ["Some of the ceramic's atoms have moments in the joined cell, so its bare slab was relaxed with spin too, from those moments. That lowered it by 0.08 J/m², with moments that ended at up to 0.25 μB. The work to part allows for this, though only roughly, since the two cells' moments needn't be arranged alike. The ceramic's surface energy doesn't.", "To fit the cell, the film's area is enlarged by over 5%, and it's strained by over 7% in one direction, far more than a thick film would hold. The metal's surface energy is that strained film's. The comparison with measurements used unstrained ones, so it doesn't test this one.", "The work to part, the contact angle and any cap on the work of adhesion are the strained film's too. A thick film or a drop would shed the strain, and its values would need a less strained cell.", "By PET-MAD's energies of known phases, these two would react, by 0.07 eV an atom. This is their contact before any new phase has grown."]}, "run_times": ["search of a film's placings with PET-MAD (224 atoms): 202 s on 16 vCPUs (AMD EPYC).", "r²SCAN+rVV10 relaxation of a slab in our DFT code, 2 runs (144 to 224 atoms): 1,323 to 3,153 s each on 60 vCPUs (Intel Xeon).", "r²SCAN+rVV10 relaxation of a slab in our DFT code, 5 runs (80 to 144 atoms): 187 to 1,191 s each on 16 vCPUs (Intel Xeon).", "r²SCAN+rVV10 relaxation of a metal's crystal and slab in our DFT code, 2 runs (16 atoms): 45 to 79 s each on 16 vCPUs (AMD EPYC)."]}